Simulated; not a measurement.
{"series": "Ions by the loss of OMe from SiMe₃₋ₙ(OMe)ₙ, in the gas", "what_changes": "the number of Me ligands that OMe replaces, n", "about": "These values are gathered from the members' own records, and the series may have further members that aren't given here. A pair of members is compared in the methods that have both. The methods disagree on it if two put it in opposite orders, each by more than any stated margin, and it's otherwise too close to tell if one is within that margin. Signs are counted likewise. A percentage is null where the mean size is within the margin. Agreement between methods doesn't show that they're right.", "quantities": [{"quantity": "the threshold at 0 K of dissociative attachment, with the electron on what is lost, in eV", "methods_and_checks": ["A threshold is the least energy that an electron has to bring for the parts at rest, with no barrier or resonance calculated, and a negative one means that the step gives out energy. Single points in PySCF, in a triple-zeta basis with diffuse functions (quadruple zeta for CCSD(T)), on ωB97X-D3(BJ) structures, with a shared spin–orbit shift and, unless the value is vertical, zero-point energy. A member may never have been made. Each ion has the lowest form that any start reached. Other isomers weren't searched for, and may lie lower. Thresholds of attachment aren't checked against measurements."], "members": [{"member": "e⁻ + SiMe2(OMe) → SiMe2 + OCH3⁻", "ωB97M-V": 2.13, "PBE0-D3(BJ)": 2.37, "r²SCAN-D4": 2.46, "B2GP-PLYP-D3(BJ)": 2.33, "CCSD(T)": 2.23}, {"member": "e⁻ + SiMe(OMe)2 → SiMe(OMe) + OCH3⁻", "ωB97M-V": 1.67, "PBE0-D3(BJ)": 1.92, "r²SCAN-D4": 2.0, "B2GP-PLYP-D3(BJ)": 1.87, "CCSD(T)": 1.8}, {"member": "e⁻ + Si(OMe)3 → Si(OMe)2 + OCH3⁻", "ωB97M-V": 1.14, "PBE0-D3(BJ)": 1.39, "r²SCAN-D4": 1.5, "B2GP-PLYP-D3(BJ)": 1.34, "CCSD(T)": 1.29}], "agreement": {"margin": 0.05, "all methods": {"on_each_member's_sign": {"agree": 3, "disagree": 0}, "on_each_pair's_order": {"agree": 3, "disagree": 0}}, "PBE0-D3(BJ) against ωB97M-V": {"on_each_member's_sign": {"agree": 3, "disagree": 0}, "on_each_pair's_order": {"agree": 3, "disagree": 0}, "mean_difference": 0.247, "mean_absolute_difference_as_percent_of_the_mean_size": 15.0, "mean_absolute_difference_in_changes_between_members_as_percent_of_their_mean_size": 1.0}, "r²SCAN-D4 against ωB97M-V": {"on_each_member's_sign": {"agree": 3, "disagree": 0}, "on_each_pair's_order": {"agree": 3, "disagree": 0}, "mean_difference": 0.34, "mean_absolute_difference_as_percent_of_the_mean_size": 20.6, "mean_absolute_difference_in_changes_between_members_as_percent_of_their_mean_size": 3.0}, "B2GP-PLYP-D3(BJ) against ωB97M-V": {"on_each_member's_sign": {"agree": 3, "disagree": 0}, "on_each_pair's_order": {"agree": 3, "disagree": 0}, "mean_difference": 0.2, "mean_absolute_difference_as_percent_of_the_mean_size": 12.1, "mean_absolute_difference_in_changes_between_members_as_percent_of_their_mean_size": 0.0}, "CCSD(T) against ωB97M-V": {"on_each_member's_sign": {"agree": 3, "disagree": 0}, "on_each_pair's_order": {"agree": 3, "disagree": 0}, "mean_difference": 0.127, "mean_absolute_difference_as_percent_of_the_mean_size": 7.7, "mean_absolute_difference_in_changes_between_members_as_percent_of_their_mean_size": 5.1}}}, {"quantity": "the threshold at 0 K of dissociative ionisation, in eV", "methods_and_checks": ["A threshold is the least energy that an electron has to bring for the parts at rest, with no barrier or resonance calculated, and a negative one means that the step gives out energy. Single points in PySCF, in a triple-zeta basis with diffuse functions (quadruple zeta for CCSD(T)), on ωB97X-D3(BJ) structures, with a shared spin–orbit shift and, unless the value is vertical, zero-point energy. A member may never have been made. Each ion has the lowest form that any start reached. Other isomers weren't searched for, and may lie lower. The check that follows covers only the members that are marked as within it. On 16 measured thresholds of dissociative ionisation (of halomethanes, three hydrides and three carbonyls), ωB97M-V is off by a mean of 0.25 eV (2.1%), which passes the limit of 3% that was set beforehand, as do its trends."], "members": [{"member": "e⁻ + SiMe2(OMe) → SiMe2⁺ + OCH3 + 2 e⁻", "ωB97M-V": 11.33, "PBE0-D3(BJ)": 11.31, "r²SCAN-D4": 11.33, "B2GP-PLYP-D3(BJ)": 11.46, "CCSD(T)": 11.62}, {"member": "e⁻ + SiMe(OMe)2 → SiMe(OMe)⁺ + OCH3 + 2 e⁻", "ωB97M-V": 11.06, "PBE0-D3(BJ)": 11.06, "r²SCAN-D4": 11.05, "B2GP-PLYP-D3(BJ)": 11.17, "CCSD(T)": 11.32}, {"member": "e⁻ + Si(OMe)3 → Si(OMe)2⁺ + OCH3 + 2 e⁻", "ωB97M-V": 11.2, "PBE0-D3(BJ)": 11.18, "r²SCAN-D4": 11.16, "B2GP-PLYP-D3(BJ)": 11.27, "CCSD(T)": 11.43}], "agreement": {"margin": 0.05, "all methods": {"on_each_member's_sign": {"agree": 3, "disagree": 0}, "on_each_pair's_order": {"agree": 3, "disagree": 0}}, "PBE0-D3(BJ) against ωB97M-V": {"on_each_member's_sign": {"agree": 3, "disagree": 0}, "on_each_pair's_order": {"agree": 3, "disagree": 0}, "mean_difference": -0.0133, "mean_absolute_difference_as_percent_of_the_mean_size": 0.1, "mean_absolute_difference_in_changes_between_members_as_percent_of_their_mean_size": 7.4}, "r²SCAN-D4 against ωB97M-V": {"on_each_member's_sign": {"agree": 3, "disagree": 0}, "on_each_pair's_order": {"agree": 3, "disagree": 0}, "mean_difference": -0.0167, "mean_absolute_difference_as_percent_of_the_mean_size": 0.1, "mean_absolute_difference_in_changes_between_members_as_percent_of_their_mean_size": 14.8}, "B2GP-PLYP-D3(BJ) against ωB97M-V": {"on_each_member's_sign": {"agree": 3, "disagree": 0}, "on_each_pair's_order": {"agree": 3, "disagree": 0}, "mean_difference": 0.103, "mean_absolute_difference_as_percent_of_the_mean_size": 0.9, "mean_absolute_difference_in_changes_between_members_as_percent_of_their_mean_size": 22.2}, "CCSD(T) against ωB97M-V": {"on_each_member's_sign": {"agree": 3, "disagree": 0}, "on_each_pair's_order": {"agree": 3, "disagree": 0}, "mean_difference": 0.26, "mean_absolute_difference_as_percent_of_the_mean_size": 2.3, "mean_absolute_difference_in_changes_between_members_as_percent_of_their_mean_size": 22.2}}}, {"quantity": "the threshold at 0 K of dissociative attachment, with the electron on what remains, in eV", "methods_and_checks": ["A threshold is the least energy that an electron has to bring for the parts at rest, with no barrier or resonance calculated, and a negative one means that the step gives out energy. Single points in PySCF, in a triple-zeta basis with diffuse functions (quadruple zeta for CCSD(T)), on ωB97X-D3(BJ) structures, with a shared spin–orbit shift and, unless the value is vertical, zero-point energy. A member may never have been made. Each ion has the lowest form that any start reached. Other isomers weren't searched for, and may lie lower. Thresholds of attachment aren't checked against measurements."], "members": [{"member": "e⁻ + SiMe2(OMe) → SiMe2⁻ + OCH3", "ωB97M-V": 3.27, "PBE0-D3(BJ)": 3.19, "r²SCAN-D4": 3.19, "B2GP-PLYP-D3(BJ)": 3.41, "CCSD(T)": 3.33}, {"member": "e⁻ + SiMe(OMe)2 → SiMe(OMe)⁻ + OCH3", "ωB97M-V": 3.13, "PBE0-D3(BJ)": 3.07, "r²SCAN-D4": 3.09, "B2GP-PLYP-D3(BJ)": 3.31, "CCSD(T)": 3.24}], "agreement": {"margin": 0.05, "all methods": {"on_each_member's_sign": {"agree": 2, "disagree": 0}, "on_each_pair's_order": {"agree": 1, "disagree": 0}}, "PBE0-D3(BJ) against ωB97M-V": {"on_each_member's_sign": {"agree": 2, "disagree": 0}, "on_each_pair's_order": {"agree": 1, "disagree": 0}, "mean_difference": -0.07, "mean_absolute_difference_as_percent_of_the_mean_size": 2.2, "mean_absolute_difference_in_changes_between_members_as_percent_of_their_mean_size": 14.3}, "r²SCAN-D4 against ωB97M-V": {"on_each_member's_sign": {"agree": 2, "disagree": 0}, "on_each_pair's_order": {"agree": 1, "disagree": 0}, "mean_difference": -0.06, "mean_absolute_difference_as_percent_of_the_mean_size": 1.9, "mean_absolute_difference_in_changes_between_members_as_percent_of_their_mean_size": 28.6}, "B2GP-PLYP-D3(BJ) against ωB97M-V": {"on_each_member's_sign": {"agree": 2, "disagree": 0}, "on_each_pair's_order": {"agree": 1, "disagree": 0}, "mean_difference": 0.16, "mean_absolute_difference_as_percent_of_the_mean_size": 5.0, "mean_absolute_difference_in_changes_between_members_as_percent_of_their_mean_size": 28.6}, "CCSD(T) against ωB97M-V": {"on_each_member's_sign": {"agree": 2, "disagree": 0}, "on_each_pair's_order": {"agree": 1, "disagree": 0}, "mean_difference": 0.085, "mean_absolute_difference_as_percent_of_the_mean_size": 2.7, "mean_absolute_difference_in_changes_between_members_as_percent_of_their_mean_size": 35.7}}}]}